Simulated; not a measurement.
{"material": "P6/mmm LaCu₂(10-10) on P2₁3 PtAl(110)", "family": "joints between two conductors", "design": {"substrate": "PtAl", "film": "LaCu2", "fit": 1}, "method": "One abrupt interface between two stoichiometric slabs in vacuum, at 0 K, with the film strained to the substrate. Indices are on the axes of each space group's standard setting. Each crystal was relaxed beforehand in r²SCAN+rVV10 in VASP. The learned potential PET-MAD ranked its faces and endings, and with D3 chose the arrangement, and but for magnetic metals and some other magnets set the film's thinning and inner displacements and each slab's far face, which DFT holds as they are. r²SCAN+rVV10 in our DFT code (PAW, 480 eV, dipole correction) relaxed up to 6 Å on each side of the interface, and the same atoms of each slab alone, for up to three pairs of endings. The values are those of the pair with the highest work of separation less the cost of its two cuts, which is the potential's less what the bare slabs gain in DFT.", "check_against_measurements": {"summary": "The works were compared with published values for 30 pairs. The 6 pairs of solid elements, whose values rest on estimated surface energies, were 0.27 J/m² off (root mean square), but the 24 of a metal on a carbide, nitride or boride, mostly measured as liquid drops and then raised by 28% (the median by which the solid metals' calculated surface energies exceed their liquids' measured surface tensions), were 1.3 J/m² too high on average, and their differences hardly beat predicting none (1.15 against 1.26 J/m²). The work functions of 41 faces, nearly all of elements, were 0.31 eV off, and 0.11 eV too low on average. Works between other compounds, and the distance, are unchecked. About a fifth of the library was added after this comparison: most of its magnets, ordered alloys and semimetals, every crystal of over 24 atoms, and those with Pr, Nd or a noble gas.", "properties": {"work of separation": {"bar": "missed, with an error in a change of 1.18 J/m², against a bar of 0.45 and 1.44 for predicting no change", "least_change_taken_as_resolved": "1.45 J/m²"}, "contact potential": {"bar": "missed, with an error in a change of 0.41 eV, against a bar of 0.30 and 0.82 for predicting no change", "least_change_taken_as_resolved": "0.45 eV"}}}, "warnings": ["Nothing tests how far the two crystals would react in time, or whether this interface could be grown. Other faces, endings or oxygen contents can give very different values."], "caution": "Some of these results are doubtful; see the notes after them.", "substrate": {"formula": "PtAl", "space_group": "P2_13", "lattice_lengths_A": [4.869, 4.869, 4.869], "face": "(110)", "cells_in_the_ending": 1, "outer_planes_before_relaxing": "Pt, PtAl at 0.7 Å, Al at 1.3 Å, Al at 1.7 Å", "on_the_relaxed_bare_face": "each element's outermost atom lies at a depth of 0.0 Å for Pt and 0.4 Å for Al", "bare_work_function_eV": 4.91}, "film": {"formula": "LaCu2", "space_group": "P6/mmm", "lattice_lengths_A": [4.283, 4.283, 3.848], "face": "(10-10)", "cells_in_the_ending": 1, "outer_planes_before_relaxing": "Cu, Cu at 1.2 Å, La at 2.5 Å", "on_the_relaxed_bare_face": "each element's outermost atom lies at a depth of 0.0 Å for Cu and 2.2 Å for La", "note": "The lattice lengths are the unstrained crystal's, and the bare levels the strained film's.", "bare_work_function_eV": 4.17}, "fit": "6 cells of LaCu₂(10-10) on 3 of PtAl(110), with [1-210] along [1-11], in 100.6 Å² and 168 atoms; the film is strained by +3.3% and −1.6% in the plane and −0.4% along its normal", "values": {"work_of_separation_J_per_m2": 3.54, "shortest_distance_across_A": 2.35, "contact_potential_eV": -0.74}, "standard_errors": {}, "definitions": {"work_of_separation_J_per_m2": "The energy to part the interface into two relaxed slabs, with the film still strained.", "shortest_distance_across_A": "The shortest distance between an atom of the substrate and one of the film.", "contact_potential_eV": "The film's work function less the substrate's, on the bare faces that join."}, "search": ["the learned potential PET-MAD, with D3's dispersion, relaxed 72 placings of 9 pairs of endings, and has a work of separation of 3.73 J/m² for this one", "PtAl ends, before relaxing and in one cell of its face, in Pt, PtAl at 0.7 Å, Al at 1.3 Å, Al at 1.7 Å", "LaCu₂ ends, before relaxing and in one cell of its face, in Cu, Cu at 1.2 Å, La at 2.5 Å"], "other_endings": ["in the same DFT with LaCu₂ ending in Cu, La at 1.2 Å, Cu at 2.5 Å, which ranks 0.27 J/m² behind: contact potential −0.84 eV and work of separation 3.23 J/m², with a bare work function of 4.08 eV for LaCu₂ and Cu–Al nearest across (its joined cell's furthest atom, of Cu, moved 1.60 Å; less sure, for a rearranged joined cell)", "in the same DFT with PtAl ending in PtAl, Pt at 0.7 Å, Pt at 1.1 Å, PtAl at 1.7 Å, which ranks 0.30 J/m² behind: contact potential −0.67 eV and work of separation 3.34 J/m², with a bare work function of 4.84 eV for PtAl and Cu–Pt nearest across (its joined cell's furthest atom, of Cu, moved 1.85 Å; less sure, for a rearranged joined cell and a rearranged bare slab)"], "bonding": "shortest distance across 2.35 Å (Cu–Al, the film's atom first); contacts within 1.17 times their covalent radii and 0.7 Å of both atoms' shortest: Cu–Al 20.9 per nm² at 2.35–2.84 Å, Cu–Pt 25.8 per nm² at 2.50–3.06 Å, La–Pt 5.0 per nm² at 2.98–3.34 Å", "structure": {"cell_A": [[4.869, 6.886, 0.0], [-9.738, 6.886, 0.0], [0.0, 0.0, 40.32]], "symbols": "Pt Pt Al Al Al Pt Al Pt Pt Pt Al Al Al Pt Al Pt Pt Pt Al Al Al Pt Al Pt Pt Pt Al Al Al Pt Al Pt Pt Pt Al Al Al Pt Al Pt Pt Pt Al Al Al Pt Al Pt Pt Pt Al Al Al Pt Al Pt Pt Pt Al Al Al Pt Al Pt Pt Pt Al Al Al Pt Al Pt Pt Pt Al Al Al Pt Al Pt Pt Pt Al Al Al Pt Al Pt Pt Pt Al Al Al Pt Al Pt La Cu Cu La Cu Cu La Cu Cu La Cu Cu La Cu Cu La Cu Cu La Cu Cu La Cu Cu La Cu Cu La Cu Cu La Cu Cu La Cu Cu La Cu Cu La Cu Cu La Cu Cu La Cu Cu La Cu Cu La Cu Cu La Cu Cu La Cu Cu La Cu Cu La Cu Cu La Cu Cu La Cu Cu", "substrate_atoms": 96, "positions_from_the_learned_potential_A": [[-2.84, 11.92, 6.85], [-1.96, 9.3, 7.4], [-5.29, 4.48, 7.28], [-4.43, 8.57, 7.85], [-1.95, 6.93, 8.19], [-4.44, 13.14, 8.92], [-2.89, 10.96, 9.08], [-0.43, 10.33, 9.72], [-2.92, 8.58, 10.08], [-6.84, 5.83, 10.68], [-0.48, 7.95, 10.69], [-4.4, 12.07, 11.37], [-1.97, 10.33, 11.79], [-4.41, 9.67, 12.43], [-2.89, 7.53, 12.43], [-0.46, 6.89, 13.09], [-2.9, 12.05, 13.5], [-1.97, 9.26, 14.15], [-5.33, 4.52, 14.15], [-4.4, 8.61, 14.81], [-1.97, 6.9, 15.22], [-4.41, 13.1, 15.9], [-2.9, 10.99, 15.9], [-0.45, 10.36, 16.51], [-2.89, 8.62, 16.93], [-6.87, 5.84, 17.68], [-0.47, 7.99, 17.61], [-4.45, 12.03, 18.26], [-1.89, 10.3, 18.65], [-4.27, 9.64, 19.29], [-2.85, 7.56, 19.51], [-0.43, 6.86, 19.99], [2.03, 5.03, 6.85], [-6.83, 9.3, 7.4], [-5.29, 11.36, 7.28], [0.44, 1.68, 7.85], [-6.82, 6.93, 8.19], [0.43, 6.26, 8.92], [1.98, 4.08, 9.08], [-5.3, 10.33, 9.72], [-7.79, 8.58, 10.08], [2.9, 5.83, 10.68], [-5.35, 7.95, 10.69], [0.47, 5.19, 11.37], [-6.84, 10.33, 11.79], [0.46, 2.79, 12.43], [-7.76, 7.53, 12.43], [-5.33, 6.89, 13.09], [1.97, 5.16, 13.5], [-6.84, 9.26, 14.15], [-5.33, 11.4, 14.15], [0.48, 1.69, 14.8], [-6.84, 6.88, 15.24], [0.45, 6.23, 15.88], [1.96, 4.07, 15.86], [-5.34, 10.32, 16.51], [-7.79, 8.57, 16.94], [2.87, 5.75, 17.57], [-5.33, 7.98, 17.6], [0.37, 5.11, 18.23], [-6.88, 10.25, 18.64], [0.5, 2.78, 19.4], [-7.91, 7.49, 19.46], [-5.47, 7.12, 19.99], [-2.84, 5.03, 6.85], [-1.96, 2.41, 7.4], [-0.42, 4.48, 7.28], [0.44, 8.57, 7.85], [2.92, 6.93, 8.19], [-4.44, 6.26, 8.92], [-2.89, 4.08, 9.08], [-0.43, 3.44, 9.72], [1.95, 8.58, 10.08], [-1.97, 5.83, 10.68], [-0.48, 1.06, 10.69], [-4.4, 5.19, 11.37], [-1.97, 3.44, 11.79], [0.46, 9.67, 12.43], [1.98, 7.53, 12.43], [4.41, 6.89, 13.09], [-2.9, 5.16, 13.5], [-1.97, 2.38, 14.15], [-0.46, 4.52, 14.15], [0.45, 8.61, 14.79], [2.91, 6.87, 15.21], [-4.42, 6.24, 15.9], [-2.91, 4.13, 15.84], [-0.44, 3.42, 16.46], [1.97, 8.61, 16.85], [-2.01, 5.88, 17.63], [-0.47, 1.07, 17.64], [-4.42, 5.22, 18.32], [-1.96, 3.49, 18.43], [0.62, 9.68, 19.29], [1.9, 7.49, 19.12], [4.22, 6.97, 20.01], [1.12, 3.21, 33.47], [0.72, 6.08, 32.59], [1.93, 7.8, 31.3], [2.33, 4.93, 30.02], [-0.5, 4.36, 28.84], [0.71, 6.09, 27.6], [1.12, 3.22, 26.37], [0.68, 6.06, 25.18], [1.93, 7.79, 23.93], [2.43, 5.0, 22.97], [-0.44, 4.44, 21.24], [1.77, 5.17, 20.19], [3.56, 6.65, 33.47], [-1.72, 2.63, 32.59], [-0.5, 4.36, 31.3], [-0.1, 1.49, 30.02], [1.93, 7.81, 28.84], [-1.72, 2.64, 27.6], [3.56, 6.66, 26.37], [-1.71, 2.63, 25.13], [-0.53, 4.33, 23.81], [0.08, 1.68, 22.56], [1.7, 7.49, 21.52], [-1.86, 2.45, 20.55], [-2.12, 5.5, 33.47], [-2.53, 8.37, 32.59], [-1.31, 10.1, 31.3], [-0.91, 7.23, 30.02], [-3.75, 6.66, 28.84], [-2.53, 8.38, 27.6], [-2.13, 5.51, 26.37], [-2.57, 8.47, 25.13], [-1.41, 10.08, 23.6], [-1.04, 7.04, 22.87], [-3.78, 6.44, 21.72], [-1.39, 9.36, 21.04], [0.31, 8.95, 33.47], [-4.96, 4.93, 32.59], [-3.75, 6.65, 31.3], [-3.35, 3.79, 30.02], [-1.32, 10.1, 28.84], [-4.97, 4.94, 27.6], [0.31, 8.96, 26.37], [-5.05, 4.82, 25.12], [-3.79, 6.63, 24.07], [-3.48, 3.55, 22.72], [-5.34, 4.67, 20.63], [-2.62, 5.05, 20.18], [-5.37, 7.8, 33.47], [-5.77, 10.67, 32.59], [-4.56, 12.39, 31.3], [-4.16, 9.52, 30.02], [-7.0, 8.96, 28.84], [-5.78, 10.68, 27.6], [-5.37, 7.81, 26.37], [-5.71, 10.58, 25.17], [-4.49, 12.4, 24.19], [-4.14, 9.48, 22.38], [-6.92, 9.27, 21.07], [-5.67, 11.36, 20.44], [-2.94, 11.24, 33.47], [-8.21, 7.23, 32.59], [-6.99, 8.95, 31.3], [-6.59, 6.08, 30.02], [-4.56, 12.4, 28.84], [-8.21, 7.23, 27.6], [-2.94, 11.25, 26.37], [-8.17, 7.39, 25.15], [-6.92, 9.04, 23.71], [-6.57, 6.27, 22.84], [-4.39, 12.63, 21.92], [-2.91, 11.89, 20.21]], "relaxed_positions_A": [[-2.84, 11.92, 6.85], [-1.96, 9.3, 7.4], [-5.29, 4.48, 7.28], [-4.43, 8.57, 7.85], [-1.95, 6.93, 8.19], [-4.44, 13.14, 8.92], [-2.89, 10.96, 9.08], [-0.43, 10.33, 9.72], [-2.92, 8.58, 10.08], [-6.84, 5.83, 10.68], [-0.48, 7.95, 10.69], [-4.4, 12.07, 11.37], [-1.97, 10.33, 11.79], [-4.41, 9.67, 12.43], [-2.89, 7.53, 12.43], [-0.46, 6.89, 13.09], [-2.9, 12.05, 13.5], [-1.97, 9.26, 14.15], [-5.33, 4.52, 14.15], [-4.41, 8.6, 14.8], [-1.98, 6.89, 15.22], [-4.41, 13.1, 15.88], [-2.88, 10.99, 15.9], [-0.45, 10.36, 16.52], [-2.89, 8.62, 16.93], [-6.86, 5.84, 17.69], [-0.47, 7.99, 17.59], [-4.44, 12.03, 18.24], [-1.89, 10.3, 18.67], [-4.28, 9.64, 19.27], [-2.85, 7.56, 19.48], [-0.43, 6.87, 19.96], [2.03, 5.03, 6.85], [-6.83, 9.3, 7.4], [-5.29, 11.36, 7.28], [0.44, 1.68, 7.85], [-6.82, 6.93, 8.19], [0.43, 6.26, 8.92], [1.98, 4.08, 9.08], [-5.3, 10.33, 9.72], [-7.79, 8.58, 10.08], [2.9, 5.83, 10.68], [-5.35, 7.95, 10.69], [0.47, 5.19, 11.37], [-6.84, 10.33, 11.79], [0.46, 2.79, 12.43], [-7.76, 7.53, 12.43], [-5.33, 6.89, 13.09], [1.97, 5.16, 13.5], [-6.84, 9.26, 14.15], [-5.33, 11.4, 14.15], [0.47, 1.69, 14.79], [-6.85, 6.88, 15.24], [0.45, 6.23, 15.87], [1.97, 4.07, 15.86], [-5.33, 10.31, 16.5], [-7.81, 8.57, 16.95], [2.87, 5.74, 17.59], [-5.33, 7.98, 17.57], [0.38, 5.1, 18.22], [-6.88, 10.22, 18.65], [0.5, 2.77, 19.42], [-7.9, 7.49, 19.45], [-5.45, 7.14, 19.97], [-2.84, 5.03, 6.85], [-1.96, 2.41, 7.4], [-0.42, 4.48, 7.28], [0.44, 8.57, 7.85], [2.92, 6.93, 8.19], [-4.44, 6.26, 8.92], [-2.89, 4.08, 9.08], [-0.43, 3.44, 9.72], [1.95, 8.58, 10.08], [-1.97, 5.83, 10.68], [-0.48, 1.06, 10.69], [-4.4, 5.19, 11.37], [-1.97, 3.44, 11.79], [0.46, 9.67, 12.43], [1.98, 7.53, 12.43], [4.41, 6.89, 13.09], [-2.9, 5.16, 13.5], [-1.97, 2.38, 14.15], [-0.46, 4.52, 14.15], [0.44, 8.61, 14.79], [2.9, 6.87, 15.22], [-4.42, 6.24, 15.88], [-2.9, 4.12, 15.85], [-0.44, 3.41, 16.46], [1.96, 8.61, 16.86], [-2.01, 5.87, 17.63], [-0.47, 1.07, 17.62], [-4.41, 5.22, 18.29], [-1.94, 3.47, 18.46], [0.62, 9.66, 19.31], [1.9, 7.47, 19.12], [4.23, 6.96, 19.99], [1.12, 3.2, 33.55], [0.71, 6.07, 32.67], [1.93, 7.79, 31.38], [2.33, 4.92, 30.11], [-0.51, 4.35, 28.92], [0.71, 6.07, 27.68], [1.12, 3.21, 26.46], [0.69, 6.06, 25.26], [1.96, 7.78, 23.95], [2.41, 4.99, 22.99], [-0.48, 4.44, 21.25], [1.76, 5.15, 20.18], [3.55, 6.64, 33.55], [-1.72, 2.62, 32.67], [-0.51, 4.35, 31.38], [-0.11, 1.48, 30.11], [1.93, 7.8, 28.92], [-1.73, 2.63, 27.68], [3.55, 6.65, 26.46], [-1.72, 2.62, 25.21], [-0.53, 4.29, 23.87], [0.11, 1.68, 22.55], [1.71, 7.48, 21.53], [-1.87, 2.43, 20.56], [-2.13, 5.49, 33.55], [-2.53, 8.36, 32.67], [-1.32, 10.09, 31.38], [-0.92, 7.22, 30.11], [-3.76, 6.65, 28.92], [-2.54, 8.37, 27.68], [-2.13, 5.5, 26.46], [-2.58, 8.43, 25.21], [-1.4, 10.03, 23.69], [-1.01, 7.01, 22.88], [-3.77, 6.46, 21.72], [-1.4, 9.4, 21.08], [0.31, 8.93, 33.55], [-4.97, 4.92, 32.67], [-3.75, 6.64, 31.38], [-3.35, 3.77, 30.11], [-1.32, 10.09, 28.92], [-4.97, 4.93, 27.68], [0.3, 8.94, 26.46], [-5.06, 4.82, 25.18], [-3.78, 6.62, 24.08], [-3.52, 3.56, 22.7], [-5.37, 4.7, 20.57], [-2.67, 5.04, 20.17], [-5.38, 7.79, 33.55], [-5.78, 10.66, 32.67], [-4.56, 12.38, 31.38], [-4.16, 9.51, 30.11], [-7.0, 8.94, 28.92], [-5.78, 10.66, 27.68], [-5.38, 7.8, 26.46], [-5.71, 10.59, 25.25], [-4.49, 12.41, 24.21], [-4.13, 9.5, 22.39], [-6.91, 9.27, 21.1], [-5.67, 11.36, 20.44], [-2.94, 11.23, 33.55], [-8.21, 7.21, 32.67], [-7.0, 8.94, 31.38], [-6.6, 6.07, 30.11], [-4.57, 12.39, 28.92], [-8.22, 7.22, 27.68], [-2.94, 11.24, 26.46], [-8.15, 7.37, 25.21], [-6.91, 9.04, 23.78], [-6.54, 6.3, 22.82], [-4.4, 12.64, 21.94], [-2.96, 11.87, 20.22]], "largest_force_eV_per_A": 0.018}, "notes_on_the_results": {"warnings": ["The joined cell has rearranged, moving an atom of Cu in LaCu₂ by 2.3 Å, and another search could end elsewhere.", "Alone, the slab of LaCu₂ has rearranged, moving an atom of Cu by 2.6 Å, much as in the joined cell. Its bare levels are that slab's, and the work is measured against it."]}, "run_times": ["structure search with the learned potential PET-MAD and D3 (168 atoms): 445 s on 16 vCPUs (Intel Xeon).", "r²SCAN+rVV10 relaxation of a slab in our DFT code, 7 runs (72 to 168 atoms): 103 to 899 s each on 16 vCPUs (AMD EPYC, Intel Xeon).", "r²SCAN+rVV10 single point of a slab in our DFT code, 3 runs (168 atoms): 333 to 408 s each on 60 vCPUs (AMD EPYC, Intel Xeon).", "r²SCAN+rVV10 single point of a slab in our DFT code, 4 runs (72 to 96 atoms): 100 to 207 s each on 16 vCPUs (AMD EPYC, Intel Xeon)."]}